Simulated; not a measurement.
{"formula": "Sc3PtGa2Al3", "space_group": "P-62m", "property": "electric field gradients and quadrupole couplings", "method": {"name": "r²SCAN", "program": "dft", "known_error": "These runs use's own PAW data, which differ from the ground state's."}, "notes": ["The gradients are for atoms at rest. Vzz is the tensor's principal value of largest size. A coupling is the size of eQVzz/h, for the isotope's tabulated quadrupole moment Q (Stone, IAEA, INDC(NDS)-0833, 2021).", "Spin–orbit coupling is left out, which can move the gradients at and beside Pt. In our tests it moved some heavy elements' by next to nothing, and Bi's in Bi₂Se₃ by over half.", "We haven't compared a gradient at Pt with measurement, so the known error doesn't cover it."], "caution": "Some of these results are doubtful; see the notes after them.", "values": {"sites": {"Sc": {"Vzz_1e21_V_per_m2": -1.46, "asymmetry": 0.74, "isotope": "45Sc", "quadrupole_coupling_size_MHz": 7.77, "highest_NQR_line_MHz": 1.57}, "Pt": {"Vzz_1e21_V_per_m2": -5.52, "asymmetry": 0.0, "Vzz_axis": "along c"}, "Ga": {"Vzz_1e21_V_per_m2": -4.59, "asymmetry": 0.0, "isotope": "69Ga", "quadrupole_coupling_size_MHz": 19.0, "highest_NQR_line_MHz": 9.49}, "Al": {"Vzz_1e21_V_per_m2": -1.53, "asymmetry": 0.58, "isotope": "27Al", "quadrupole_coupling_size_MHz": 5.44, "highest_NQR_line_MHz": 1.54}}}, "structure": {"cell": {"a": 6.674, "c": 4.113}, "sites": [["Sc", "3f", 0.4218, 0, 0], ["Pt", "1a", 0, 0, 0], ["Ga", "2d", "1/3", "2/3", 0.5], ["Al", "3g", 0.7599, 0, 0.5]], "relaxed_in": "r²SCAN", "starting_structure": "a guess, made by putting other elements into another crystal's structure, and relaxing or resizing it with learned potentials"}, "ground_state": {"method": "r²SCAN", "program": "dft", "energy_above_hull_meV_per_atom": 0, "magnetic_order": "none"}, "notes_on_the_results": {"notes": ["By Löwdin's projections in the DFT code, Pt's d orbitals hold 8.98 electrons, and dxy + dx²−y² − (dxz + dyz)/2 − dz² is +0.07, with z along the axis of Vzz. These counts move charge from anions to cations, so they compare only between sites with like neighbours, and to about 0.03 electron. A positive imbalance makes Vzz more positive, but uneven p orbitals, which aren't counted, often outweigh it.", "The gradient at Pt is what is left of large parts that cancel.", "At Sc, Ga and Al, a coarser mesh of k-points may change the gradient by up to a quarter, or by 0.04 × 10²¹ V/m² where it is small."]}, "run_times": {"this_property": ["r²SCAN single point with electric field gradients (9 atoms, 2,880 k-points): 70 s on 4 vCPUs (Intel Xeon).", "r²SCAN single point with electric field gradients on a coarser k-mesh as a check (9 atoms, 1,600 k-points): 44 s on 4 vCPUs (Intel Xeon).", "r²SCAN single point (9 atoms, 768 k-points): 22 s on 4 vCPUs (AMD EPYC).", "Together these used 9.1 vCPU-minutes."]}}